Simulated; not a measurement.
{"formula": "Ca2CoReO6", "space_group": "P2_1/c", "property": "electronic permittivity and Born charges", "method": {"name": "HSE06 perturbation theory, with the ions held, on the structure from r²SCAN+U (U = 2.3 eV on Co), in its magnetic order", "program": "dft", "known_error": "In our tests of HSE06 on 15 magnetic insulators, beside four in which it gave no value or didn't finish, the electronic permittivity was typically 6% from the measured one, and no crystal's mean error was much over 10%, except in two compounds of Eu, whose values were 20 and 51% too high, but no tested crystal had a moment on a 4d or 5d metal."}, "notes": ["The indices and the reflectance, at normal incidence, hold well below the gap and above the vibrations, and the polarisability is by Clausius and Mossotti's relation. A single permittivity is a mean over directions, and the single index and the reflectance follow from the mean electronic permittivity. The principal indices are listed lowest first, and the birefringence is their spread.", "Tensors have x along a and y in the plane of a and b, and a Born tensor is that of the atom at its site's listed position, with a row for each direction of the field. An element's sites are numbered in the structure's order.", "The structure's stability wasn't tested in HSE06.", "The values leave out spin–orbit coupling.", "The remaining notes are on the crystal's structure and ground state.", "The magnetic orders were compared without spin–orbit coupling, which is strong on Re, and can change which is lowest.", "r²SCAN+U can choose the wrong magnetic order, or give one to a crystal that really has none."], "caution": "Some of these results are doubtful; see the notes after them.", "values": {"electronic_permittivity": 5.12, "refractive_index": 2.26, "principal_refractive_indices": [2.227, 2.277, 2.283], "birefringence": 0.056, "reflectance_below_the_gap": 0.15, "electronic_polarisability_Å3_per_formula_unit": 16.0, "electronic_permittivity_tensor": [[5.01, 0, 0.09], [0, 5.21, 0], [0.09, 0, 5.13]], "born_charges_e": [{"site": "Ca", "mean": 2.47, "tensor": [[2.55, 0.19, 0.13], [0.13, 2.48, 0.06], [-0.06, 0.23, 2.39]]}, {"site": "Co", "mean": 2.62, "tensor": [[2.56, 0, -0.23], [-0.3, 2.47, 0.13], [0.5, 0.13, 2.81]]}, {"site": "Re", "mean": 7.29, "tensor": [[7.51, -0.1, 0.52], [-0.49, 7.41, -0.2], [0.01, -0.18, 6.96]]}, {"site": "O1", "mean": -2.52, "tensor": [[-3.35, 1.08, -0.38], [1.21, -2.48, 0.28], [-0.29, 0.12, -1.72]]}, {"site": "O2", "mean": -2.46, "tensor": [[-2.39, -1.18, -0.41], [-1.03, -3.39, -0.5], [-0.4, -0.4, -1.6]]}, {"site": "O3", "mean": -2.45, "tensor": [[-1.85, 0.08, 0.52], [0.23, -1.56, 0.28], [0.5, 0.31, -3.95]]}]}, "structure": {"cell": {"a": 5.348, "b": 5.614, "c": 9.379, "beta": 124.89}, "sites": [["Ca", "4e", 0.2372, 0.0585, 0.7494], ["Co", "2a", 0, 0, 0], ["Re", "2d", 0.5, 0, 0.5], ["O", "4e", 0.1729, 0.1859, 0.4581], ["O", "4e", 0.2601, 0.7125, 0.4469], ["O", "4e", 0.3497, 0.0337, 0.2577]], "relaxed_in": "r²SCAN+U (U = 2.3 eV on Co)", "starting_structure": "a calculated one from the Open Quantum Materials Database"}, "ground_state": {"method": "r²SCAN+U", "program": "dft", "energy_above_hull_meV_per_atom": 0, "magnetic_order": "ferrimagnetic"}, "notes_on_the_results": {"notes": ["Where the gap without exact exchange is narrow or closed, as it is here, HSE06's electronic permittivity can be far off.", "The remaining notes are on the crystal's structure and ground state.", "The lowest calculated mixture of competing phases rests on the fitted energy of Co, with which that metal's compounds are usually off by 0.1 eV for each of its atoms, and seldom by over 0.3. Alloys and other metal-rich compounds of Co are left out in r²SCAN+U, and one of them might lower the mixture.", "The crystal has moments on Re, which has no U, and in our tests on such compounds so narrow a gap in r²SCAN+U was typically a seventh of HSE06's."]}, "run_times": {"this_property": ["HSE06 single point (20 atoms, 36 k-points, spin-polarised): 29 min on 16 vCPUs (AMD EPYC).", "HSE06 DFPT permittivity and Born charges with their ground state (20 atoms, 36 k-points, 144-point k-mesh for the field's response in a reduced basis, 18-point k-mesh for the exact exchange in that response, spin-polarised): 79 min on 32 vCPUs (AMD EPYC).", "Together these used 50 vCPU-hours."]}}